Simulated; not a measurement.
{"formula": "NiPt6In", "space_group": "P4/mmm", "property": "relaxed structure and formation energy", "method": {"name": "r²SCAN", "program": "our DFT code", "known_error": "On magnetic metals in our tests, it missed measured formation enthalpies by 0.08 eV per atom and volumes by 2% on average. Its competing phases and elements may have used any of our builds. Put on one zero, their energies agreed within 0.13 meV per atom in nine of ten, but about one magnetic run in fifty ended in another state."}, "notes": ["A learned potential took the relaxation's first steps, and DFT finished it. No distortion of lower symmetry was looked for, except any that an order of spins or orbitals brings, so the crystal may be unstable against one.", "The values with spin–orbit coupling rest on a further run, with no atom moved and the spins started along c. All the others leave it out. In our tests on six compounds, our DFT code and VASP differed by 0.01 eV per atom on average in the coupling's effect on the formation energy.", "The hull is built from a list of measured and predicted phases of these elements, in the same method. Most of those were relaxed by a learned potential and then loosely by DFT, which in a few left the potential's cell as it was.", "In our tests the cohesive energies of 22 transition metals missed by 0.4 eV per atom on average, and a compound carries its elements' errors in proportion.", "The states at the Fermi level are averaged over about 0.1 eV.", "A label such as Pt1 counts that element's sites, in the structure's order.", "The formation energy is relative to ferromagnetic fcc Ni, fcc Pt and tetragonal In.", "Our list of phases has no other structure of this formula, so none was compared.", "r²SCAN can give a metal moments that are too large, or that the real one lacks, and can choose the wrong order."], "caution": "Some of these results are doubtful; see the notes after them.", "structure": {"cell": {"a": 3.945, "c": 7.862}, "sites": [["Ni", "1a", 0, 0, 0], ["Pt", "1c", 0.5, 0.5, 0], ["Pt", "1d", 0.5, 0.5, 0.5], ["Pt", "4i", 0, 0.5, 0.2379], ["In", "1b", 0, 0, 0.5]], "relaxed_in": "r²SCAN", "before_relaxation": {"source": "a calculated one from the Alexandria database", "space_group": "P4/mmm", "cell": {"a": 3.972, "c": 7.945}, "sites": [["Ni", "1a", 0, 0, 0], ["Pt", "1c", 0.5, 0.5, 0], ["Pt", "1d", 0.5, 0.5, 0.5], ["Pt", "4i", 0, 0.5, 0.2378], ["In", "1b", 0, 0, 0.5]]}}, "values": {"formation_energy_eV_per_atom": -0.239, "energy_above_hull_meV_per_atom": 29, "cohesive_energy_eV_per_atom": 5.38, "band_gap_eV": 0.0, "states_at_fermi_level_per_eV_per_atom": 0.95, "unenhanced_sommerfeld_coefficient_mJ_per_K2_per_mol_of_atoms": 2.24, "density_g_per_cm3": 18.24, "volume_Å3_per_atom": 15.3, "magnetic_order": "antiferromagnetic", "kind_of_order_is_decided_in_this_method": false, "net_moment_μB_per_formula_unit": 0.0, "formation_energy_with_spin_orbit_eV_per_atom": -0.216, "band_gap_with_spin_orbit_eV": 0.0, "states_at_fermi_level_with_spin_orbit_per_eV_per_atom": 0.98, "dimensions_of_bonding": 3, "is_polar": false, "nearest_neighbours_Å": {"Ni–Pt": 2.72, "Pt–Pt": 2.72, "Pt–In": 2.79}, "neighbours": {"Ni": "12 Pt (8 at 2.72 and 4 at 2.79 Å) [cuboctahedron]", "Pt1": "8 Pt at 2.72 Å and 4 Ni at 2.79 Å [cuboctahedron]", "Pt2": "4 In at 2.79 Å and 8 Pt at 2.85 Å [cuboctahedron]", "Pt3": "2 Ni at 2.72 Å, 8 Pt (2 at 2.72, 4 at 2.79 and 2 at 2.85 Å) and 2 In at 2.85 Å [cuboctahedron]", "In": "12 Pt (4 at 2.79 and 8 at 2.85 Å) [cuboctahedron]"}, "shortest_distances_of_other_pairs_Å": {"Ni–In": 3.93, "Ni–Ni": 3.95, "In–In": 3.95}, "lowest_mixture_of_other_formulas": [{"formula": "Pt3In", "space_group": "Pm-3m", "share_of_atoms": 0.5, "formation_energy_eV_per_atom": -0.433, "structure_is_from": "the Materials Project"}, {"formula": "Ni2Pt7", "space_group": "P-31m", "share_of_atoms": 0.375, "formation_energy_eV_per_atom": -0.093, "structure_is_from": "Alexandria"}, {"formula": "NiPt2", "space_group": "I4/mmm", "share_of_atoms": 0.125, "formation_energy_eV_per_atom": -0.125, "structure_is_from": "Alexandria"}], "energy_above_that_mixture_meV_per_atom": 29}, "notes_on_the_results": {"notes": ["The magnetic order is undecided, since the lowest states are too close to rank with confidence.", "In its magnetic order, a distortion strains the crystal by up to 0.3% and shifts atoms by up to 0.02 Å, which is averaged out in the structure that is given."]}, "run_times": {"relaxation_and_ground_state": ["The learned potential PET-OMat, first guess at the structure, which DFT may not use (8 atoms): 10 s on 4 vCPUs (AMD EPYC).", "Our DFT code, r²SCAN single point, 9 runs (spin-polarised): from 20 s (8 atoms, 64 k-points) to 2.0 min (8 atoms, 810 k-points) on 4 vCPUs (AMD EPYC), summing to 8.0 min.", "Our DFT code, r²SCAN single point, 4 runs (spin-polarised): from 16 s (16 atoms, 200 k-points, light settings) to 4.5 min (16 atoms, 392 k-points) on 16 vCPUs (AMD EPYC), summing to 5.9 min.", "Our DFT code, r²SCAN relaxation, 4 runs (spin-polarised, 5 steps): from 52 s (8 atoms, 294 k-points) to 11 min (16 atoms, 392 k-points) on 16 vCPUs (AMD EPYC), summing to 17 min.", "Our DFT code, r²SCAN single point, 2 runs (light settings): 11 s (8 atoms, 384 k-points) and 33 s (16 atoms, 192 k-points, spin-polarised) on 4 vCPUs (AMD EPYC).", "Our DFT code, r²SCAN single point, 7 runs (spin-polarised): from 22 s (16 atoms, 192 k-points, light settings) to 2.7 min (32 atoms, 216 k-points, light settings) on 16 vCPUs (AMD EPYC), summing to 8.8 min.", "Our DFT code, r²SCAN relaxation, 4 runs (spin-polarised): from 34 s (16 atoms, 160 k-points, 6 steps) to 2.6 min (32 atoms, 200 k-points, 5 steps) on 16 vCPUs (AMD EPYC), summing to 7.9 min.", "Our DFT code, r²SCAN single point with band energies (32 atoms, 200 k-points, bands at 154 k-points, spin-polarised): 3.9 min on 16 vCPUs (AMD EPYC).", "Our DFT code, r²SCAN single point with density of states (32 atoms, 48 k-points, 384-point k-mesh for the density of states, spin-polarised): 1.7 min on 16 vCPUs (AMD EPYC).", "Our DFT code, r²SCAN+SOC single point with density of states (32 atoms, 48 k-points, 384-point k-mesh for the density of states): 7.5 min on 16 vCPUs (AMD EPYC).", "Together these used 15 vCPU-hours."]}}